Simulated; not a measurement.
{"formula": "C5H9AuBr3N", "space_group": "Pnma", "property": "Mössbauer parameters", "of": {"nucleus": "197Au"}, "method": {"name": "r²SCAN+rVV10", "program": "dft", "known_error": "Those of linear gold(I) were 11 to 38% too small, and those of square-planar gold(III) up to 1.9 mm/s off, most of all where the measured one is near zero."}, "notes": ["Spin–orbit coupling is left out, which can move the gradients at and beside Au. In our tests it moved some heavy elements' by next to nothing, and Bi's in Bi₂Se₃ by over half."], "caution": "The crystal's structure or ground state is in some doubt; see the notes after the results.", "structure": {"cell": {"a": 9.277, "b": 7.038, "c": 16.295}, "sites": [["N", "4c", 0.1767, 0.25, 0.0547], ["H", "4c", 0.0811, 0.25, 0.2515], ["H", "8d", -0.0834, 0.0746, 0.0557], ["H", "8d", 0.0961, 0.567, 0.8363], ["H", "8d", 0.0453, 0.5564, 0.1144], ["H", "8d", 0.2754, 0.6231, 0.7048], ["Au", "4c", 0.4497, 0.25, 0.944], ["C", "4c", 0.0711, 0.25, 0.1208], ["C", "4c", 0.1575, 0.25, 0.2006], ["C", "4c", 0.2727, 0.25, 0.0099], ["C", "8d", -0.0209, 0.0715, 0.1124], ["Br", "4c", 0.1755, 0.25, 0.6308], ["Br", "4c", 0.0829, 0.25, 0.4249], ["Br", "4c", 0.3121, 0.25, 0.8156]], "relaxed_in": "r²SCAN+rVV10", "starting_structure": "a measured one from the Crystallography Open Database"}, "values": {"sites": {"Au": {"isomer_shift_mm_per_s": null, "quadrupole_splitting_mm_per_s": -2.36, "Vzz_1e21_V_per_m2": -21.5, "asymmetry": 0.46, "Vzz_axis": "towards a neighbouring C"}}}, "ground_state": {"method": "r²SCAN+rVV10", "program": "dft", "energy_above_hull_meV_per_atom": 183, "magnetic_order": "none"}, "notes_on_the_results": {"notes": ["The parameters are for atoms at rest. Velocities are for the γ ray of 77.3 keV. The splitting has the sign of eQVzz, for the ground level's tabulated quadrupole moment Q of +547 mb (Stone, IAEA, INDC(NDS)-0833, 2021).", "At Au the isomer shift comes out as +1.61 mm/s.", "By Löwdin's projections in the DFT code, Au's d orbitals hold 9.25 electrons, and dxy + dx²−y² − (dxz + dyz)/2 − dz² is +0.36, with z along the axis of Vzz. These counts move charge from anions to cations, so they compare only between sites with like neighbours, and to about 0.03 electron. A positive imbalance makes Vzz more positive, but uneven p orbitals, which aren't counted, often outweigh it.", "The isomer shift is against a source in Pt, from the density at the nucleus by a straight line that is fitted to the measured shifts of 12 sites. It misses those by nearly a fifth of their range, so the shift isn't given as a value.", "The remaining notes are on the crystal's structure and ground state.", "The crystal's relaxation moved far from the starting structure.", "Its volume ends 6% smaller and its cell's a ends 6% shorter than in the measured structure from which it began. The calculation leaves out thermal and zero-point expansion.", "In our tests on crystals of molecules, so narrow a gap in r²SCAN+rVV10 was typically 25 to 40% narrower than HSE06's."]}, "run_times": {"this_property": ["r²SCAN+rVV10 single point with electric field gradients (76 atoms, 40 k-points): 52 s on 4 vCPUs (Intel Xeon).", "r²SCAN+rVV10 single point (76 atoms, 40 k-points): 71 s on 16 vCPUs (Intel Xeon).", "Together these used 22 vCPU-minutes."]}}